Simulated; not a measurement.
{"formula": "TbB2", "space_group": "P6/mmm", "property": "electric field gradients and quadrupole couplings", "method": {"name": "r²SCAN", "program": "our DFT code", "known_error": "In our tests on 74 crystals, 83 quadrupole couplings of various elements lay typically 10% from the measured ones, and within 25% four times in five, though small ones can be far off."}, "notes": ["The gradients are for atoms at rest. Vzz is the tensor's principal value of largest size. A coupling is the size of eQVzz/h, for the isotope's tabulated quadrupole moment Q (Stone, IAEA, INDC(NDS)-0833, 2021).", "In our tests on five metals of lanthanides with 4f in the core, each relaxed in both codes, our DFT code's and VASP's gradients at atoms other than the lanthanide and Pt differed by up to a quarter, and small ones and their asymmetries by more.", "Any hyperfine field from the 4f moments of Tb is left out.", "The remaining notes are on the crystal's structure and ground state.", "Tb is calculated as trivalent, with its 4f electrons held in the core, so their moment and levels are left out. Its PAW file is pslibrary's, regenerated with an added f projector that was set by agreement with VASP."], "values": {"sites": {"Tb": {"Vzz_1e21_V_per_m2": null}, "B": {"Vzz_1e21_V_per_m2": 0.33, "asymmetry": 0.0, "Vzz_axis": "along c", "isotope": "11B", "quadrupole_coupling_size_MHz": 0.322, "highest_NQR_line_MHz": 0.161}}}, "structure": {"cell": {"a": 3.302, "c": 3.904}, "sites": [["Tb", "1a", 0, 0, 0], ["B", "2d", "1/3", "2/3", 0.5]], "relaxed_in": "r²SCAN", "starting_structure": "a measured one from the Crystallography Open Database"}, "ground_state": {"method": "r²SCAN", "program": "our DFT code", "energy_above_hull_meV_per_atom": 17, "magnetic_order_without_4f_moments": "none"}, "notes_on_the_results": {"notes": ["In 10²¹ V/m², Vzz comes out as −2.5 (asymmetry 0.00) at Tb. That isn't given as a value, since the 4f electrons are frozen as a round shell, which leaves out their own gradient.", "By Löwdin's projections, B's p orbital along the axis of Vzz holds 0.86 electrons, and the two across it 0.83 each on average. These counts move charge from anions to cations, so they compare only between sites with like neighbours, and to about 0.03 electron. In our tests an imbalance of under 0.2 electron followed the gradient poorly."]}, "run_times": {"this_property": ["Our DFT code, r²SCAN single point with electric field gradients (3 atoms, 33,524 k-points): 6 s on 16 vCPUs (AMD EPYC).", "Our DFT code, r²SCAN single point with electric field gradients (3 atoms, 13,125 k-points): 10 s on 4 vCPUs (AMD EPYC).", "Our DFT code, r²SCAN single point (3 atoms, 6,800 k-points): 10 s on 4 vCPUs (AMD EPYC).", "Together these used 2.9 vCPU-minutes."]}}